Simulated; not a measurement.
{"formula": "Cu3TaTeSe3", "space_group": "R3m", "property": "large polarons", "method": {"name": "r²SCAN, by Fröhlich's model and Feynman's solution of it, from the band masses, the Born charges and the vibrations at Γ", "program": "dft", "known_error": "In our tests on six simple semiconductors and halides, the electrons' coupling lay within 20% of the value that follows from measurements in five (listed by Devreese, arXiv:cond-mat/0004497) and was half of it in CuCl (whose measured phonon we took from memory), and holes, edges of d or f bands and compounds of Pb, Bi or Po weren't tested."}, "notes": ["Spin–orbit coupling is left out. Where an edge is made of the levels of Ta or Te or Se, other than s levels, it can change that carrier's mass severalfold, and the other values change with the mass.", "Masses are in electron masses, at the polar phonons' energy from each band edge, and α is the Fröhlich coupling. The model leaves out short-range forces, which can trap a carrier whatever its α.", "Here k is in the reciprocal vectors of the cell that is given.", "The remaining notes are on the crystal's structure and ground state.", "r²SCAN puts Cu's and Ag's filled d levels too high, so such a compound's gap is typically 0.6 to 1.1 eV too narrow, and can close."], "structure": {"cell": {"a": 8.197, "c": 9.766}, "sites": [["Cu", "9b", 0.1654, 0.8346, 0], ["Ta", "3a", 0, 0, 0.1674], ["Te", "3a", 0, 0, 0.4388], ["Se", "9b", 0.1716, 0.8284, 0.7498]], "relaxed_in": "r²SCAN", "starting_structure": "a guess, made by putting other elements into another crystal's structure, and relaxing or resizing it with learned potentials"}, "values": {"electron_frohlich_coupling": 0.126, "electron_polaron_binding_meV": 3.5, "electron_polaron_mass_m_e": 1.1, "hole_frohlich_coupling": 0.091, "hole_polaron_binding_meV": 2.6, "hole_polaron_mass_m_e": 0.63, "mean_longitudinal_polar_phonon_meV": 28}, "ground_state": {"method": "r²SCAN", "program": "dft", "energy_above_hull_meV_per_atom": 0, "magnetic_order": "none"}, "notes_on_the_results": {"notes": ["ε∞ is 7.04 and ε₀ is 7.31, and 1/ε∞ − 1/ε₀, as a mean over directions, is 0.00525. The longitudinal polar modes that screen most lie between 14 and 35 meV.", "Electrons, at the zone-boundary point k = (0.5, 0, 0.5): the conductivity mass is 1.0, and α uses ⟨√m⟩² = 1.1. Summed over the polar modes, α is 0.13, and with a mean phonon of 28 meV the length √(ħ/2mω) is 10.9 Å. The polaron is bound by 3.5 meV, and its mass is 1.1. With the band's anisotropy, the coupling is taken to add to the polaron's mass as α = 0.14 would in a round band. By direction and band, the masses run from about 0.68 to 3.1 or more, so one mass stands for them only roughly.", "Holes, at the zone-boundary point k = (0, 1, 0.5): the conductivity mass is 0.62, and α uses ⟨√m⟩² = 0.60, over 2 bands. Summed over the polar modes, α is 0.09, and with a mean phonon of 28 meV the length √(ħ/2mω) is 15.1 Å. The polaron is bound by 2.6 meV, and its mass is 0.63."]}, "run_times": {"this_property": ["r²SCAN DFPT Γ-point phonons, permittivity and Born charges with their ground state (8 atoms, 108 k-points, further k-points of its own for the field's response): 37 s on 16 vCPUs (AMD EPYC).", "r²SCAN single point with band energies, 2 runs (8 atoms, 54 k-points): 17 s (bands at 56 k-points) and 28 s (bands at 98 k-points) on 4 vCPUs (AMD EPYC).", "Together these used 13 vCPU-minutes."]}}